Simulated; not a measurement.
{"formula": "CaTa4O11", "space_group": "P6_322", "property": "Seebeck coefficient against doping and temperature", "of": {"carriers": "holes"}, "method": {"name": "Boltzmann equation at a constant relaxation time, on HSE06's bands with spin–orbit coupling, as our own script fitted them to its levels and r²SCAN's", "program": "The DFT code and BoltzTraP2 26.3.1", "known_error": "In our only tests with gaps over 1 eV in r²SCAN, on three oxides and TiCoSb, whose gaps reach 2.2 eV, it fell short of all 14 measured coefficients, typically by a third. Our checks add no k-points between the lines that a note describes, so a value can occasionally be off by several times what they show, above all where many bands cross near an edge, as in a supercell."}, "notes": ["Each mass is that of one parabolic band with as many holes and the same conductivity or Seebeck coefficient.", "The values without an axis are for grains of all orientations side by side.", "While one sign of carrier conducts, the coefficient depends on how the relaxation time changes with energy, and not on its length. The second set of values has scattering in proportion to the density of states, which in doped crystals missed measurements by more, nearly always falling short, and sometimes had the wrong sign.", "Doping only moves the Fermi level in the static crystal's bands, which is crude at 10²¹ per cm³. Phonon drag and polarons are left out, and whether the crystal can be so doped or so heated isn't calculated.", "The remaining notes are on the crystal's structure and ground state.", "In a wide-gap oxide of Ti, V, Nb, Ta, Mo or W, the gap in r²SCAN is typically 0 to 15% below the measured edge of absorption, by our tests.", "With spin–orbit coupling a gap in r²SCAN is usually too narrow, so it needn't be nearer the real one than the gap without."], "values": {"net_doping_per_cm3": [1e+18, 1e+19, 1e+20, 1e+21], "seebeck_coefficient_microvolt_per_K": {"300 K": [536, 342, 173, 94], "600 K": [698, 500, 311, 158], "900 K": [779, 580, 384, 203]}, "seebeck_coefficient_with_scattering_by_density_of_states_microvolt_per_K": {"300 K": [451, 255, 75, 3], "600 K": [576, 378, 186, 38], "900 K": [660, 462, 266, 90]}, "seebeck_coefficient_by_axis_microvolt_per_K": {"a": {"300 K": [542, 348, 179, 93], "600 K": [698, 500, 310, 152], "900 K": [771, 573, 377, 193]}, "c": {"300 K": [490, 294, 115, null], "600 K": [696, 499, 319, null], "900 K": [844, 646, null, null]}}, "conductivity_over_relaxation_time_1e18_per_ohm_m_s": {"300 K": [0.017, 0.17, 1.4, 7.7], "600 K": [0.0091, 0.09, 0.86, 6.4], "900 K": [0.0059, 0.059, 0.58, 4.9]}, "conductivity_over_relaxation_time_by_axis_1e18_per_ohm_m_s": {"a": {"300 K": [0.023, 0.22, 1.9, 11], "600 K": [0.012, 0.12, 1.2, 8.9], "900 K": [0.008, 0.08, 0.78, 6.6]}, "c": {"300 K": [0.0059, 0.057, 0.39, 1.0], "600 K": [0.0023, 0.023, 0.21, null], "900 K": [0.0018, 0.018, null, null]}}, "fermi_level_below_the_valence_band_top_eV": {"300 K": [-0.1, -0.04, 0.03, 0.14], "600 K": [-0.28, -0.16, -0.04, 0.1], "900 K": [-0.51, -0.33, -0.15, 0.04]}, "conductivity_mass_in_electron_masses": {"300 K": [1.6, 1.7, 2.0, 3.7], "600 K": [3.1, 3.1, 3.3, 4.4], "900 K": [4.8, 4.8, 4.9, 5.7]}, "seebeck_mass_in_electron_masses": {"300 K": [1.4, 1.4, 1.6, 3.3], "600 K": [2.4, 2.4, 2.6, 3.3], "900 K": [3.0, 3.0, 3.1, 3.3]}, "highest_power_factor_over_relaxation_time_1e10_W_per_m_K2_s": {"300 K": 6.8, "600 K": 16, "900 K": 20}, "doping_at_that_power_factor_per_cm3": {"300 K": 1e+21, "600 K": 1e+21, "900 K": 1e+21}, "seebeck_coefficient_at_that_power_factor_microvolt_per_K": {"300 K": 94, "600 K": 158, "900 K": 203}, "with_a_coefficient_of_at_least_100_microvolt_per_K": {"highest_power_factor_over_relaxation_time_1e10_W_per_m_K2_s": {"300 K": 6.3}, "doping_at_that_power_factor_per_cm3": {"300 K": 8e+20}, "seebeck_coefficient_at_that_power_factor_microvolt_per_K": {"300 K": 100}}, "gap_of_these_bands_eV": 4.93}, "structure": {"cell": {"a": 6.222, "c": 12.287}, "sites": [["Ca", "2c", "1/3", "2/3", 0.25], ["Ta", "2d", "1/3", "2/3", 0.75], ["Ta", "6g", 0.6414, 0, 0], ["O", "4f", "1/3", "2/3", 0.034], ["O", "6g", 0.2457, 0, 0], ["O", "12i", 0.0545, 0.4343, 0.6557]], "relaxed_in": "r²SCAN", "starting_structure": "a measured one from the Crystallography Open Database"}, "ground_state": {"method": "r²SCAN", "program": "dft", "energy_above_hull_meV_per_atom": 0, "magnetic_order": "none"}, "notes_on_the_results": {"notes": ["The bands are r²SCAN's, corrected by a fit to HSE06's own levels at 36 k-points. Near the edges the fit misses a point that is left out of it by about 3 meV, on average.", "The bands have a gap of 4.93 eV, against a gap of 3.88 eV in r²SCAN with spin–orbit coupling.", "The sums count the calculated bands' states within 1.2 eV of the band edges, with BoltzTraP2's limit on the Fermi function's argument (fd._FD_XMAX) set to 60. For the second set, our script finds the mean squared velocity at each energy in bins of 0.005 meV, on up to eight randomly shifted k-meshes.", "BoltzTraP2 interpolated the bands from 259 k-points that symmetry leaves distinct, and misses further points near the edges by about 2 meV. The crystal's lattice planes lie up to 12.3 Å apart, so each k-point near a band edge was put on a line of 12 across the zone, at right angles to those planes. As a check, the sums were repeated with lines of half as many, and with a Fourier series that is smoother from one line to the next, each time with other random shifts. That changes the given tables of Seebeck coefficients and conductivities by 5% or less, with a coefficient's size taken as at least 86 μV/K and at most 500. Any that it changes by over 5%, or doesn't give, is null, as is an axis's coefficient wherever its conductivity is. So is any mass or power factor that rests on one, or itself changes by over 10%, or whose best doping isn't settled.", "The highest power factor is sought among the dopings of 10¹⁷ to 10²¹ per cm³ that give the coefficient the carriers' own sign, and leave the Fermi level within 0.5 eV of the gap. At 300, 600 and 900 K it is still rising at one of those limits. At 300 K its coefficient is under 100 μV/K in size, so the carriers' own conduction of heat would leave a poor thermoelectric."]}, "run_times": {"this_property": ["r²SCAN+SOC single point with band energies, 9 runs (32 atoms, 32 k-points): from 29 s (bands at 6 k-points) to 5.5 min (bands at 55 k-points) on 16 vCPUs, summing to 20 min.", "Gaussian-process model of a hybrid's correction to the bands, 3 runs: 1 to 2 s each on 4 vCPUs, summing to 5 s.", "HSE06+SOC single point with band energies, 5 runs (32 atoms, 18 k-points, bands at 6 k-points, light settings): 7.6 to 10 min each on 16 vCPUs (AMD EPYC), summing to 43 min.", "BoltzTraP2, band interpolation and Boltzmann transport, 3 runs (32 atoms, 54 bands): from 55 s (229 irreducible k-points) to 68 s (259 irreducible k-points) on 4 vCPUs (AMD EPYC), summing to 3.1 min.", "Together these used 17 vCPU-hours."]}}